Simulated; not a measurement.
{"formula": "TaNi9Si2", "space_group": "P4/mmm", "property": "optical response and colour of a metal", "method": {"name": "r²SCAN", "program": "dft", "known_error": "In our tests on 21 metals, its reflectance near 633 nm missed the measured one by 4 percentage points in the median, but by 19 to 28 in copper, TiN and AuAl₂, and in an earlier test by 38 in VN."}, "notes": ["The spectrum is that of independent particles, without local fields or spin–orbit coupling. The free electrons' damping isn't calculated, but taken as 0.1 eV. The transitions between bands are smeared by 0.1 eV, and their lifetimes, which would smooth peaks and dips, are left out.", "A reflectance is a flat surface's at normal incidence, and the colour is that of its mirror reflection in daylight. They and ε are means over polarisations. The film is free-standing and has that mean ε, and the sunlight is AM1.5G. The sphere is far smaller than the wavelength, and a value for a range is a mean over photon energy.", "The lowest plasmon is taken as the first energy at which ε₁ rises through zero with an ε₂ under 2, or under 5 if that zero is sharp. The strongest peak of energy loss can lie far higher. Over 8 eV ε₁ often grazes zero, so the plasmon can be many eV wide, and another zero could have counted. Its energy hasn't been tested against measurement."], "values": {"unscreened_plasma_energy_of_free_electrons_eV": 2.29, "least_unscreened_plasma_energy_over_polarisations_eV": 1.23, "polarisation_of_plasmon_and_onset": "across c", "lowest_plasmon_eV": 19.33, "interband_onset_eV": null, "reflectance_percent": {"450 nm": 54, "550 nm": 59, "633 nm": 63, "650 nm": 64}, "permittivity_at_633_nm": {"ε1": -5.5, "ε2": 30}, "interband_ε2": {"0.5 eV": 20, "0.75 eV": 45, "1 eV": 53, "1.25 eV": 53, "1.5 eV": 54, "2 eV": 29, "3 eV": 16, "5 eV": 8.4}, "plasmonic_quality_−ε1/ε2_at_633_nm": 0.18, "colour_CIELAB": {"L*": 82, "a*": 1, "b*": 4, "C*": 5}, "sunlight_absorbed_by_an_opaque_piece_percent": 38, "daylight_through_a_10_nm_film_percent": 17, "width_of_hyperbolic_range_eV": 0.0, "absorption_of_a_small_sphere_in_water_um2_per_um3": {"400 to 700 nm": 13, "700 to 1350 nm": 2.6}, "mean_interband_ε2_from_800_to_2500_nm": 48}, "structure": {"cell": {"a": 3.542, "c": 10.473}, "sites": [["Ta", "1a", 0, 0, 0], ["Ni", "1c", 0.5, 0.5, 0], ["Ni", "2e", 0, 0.5, 0.5], ["Ni", "2h", 0.5, 0.5, 0.3379], ["Ni", "4i", 0, 0.5, 0.1757], ["Si", "2g", 0, 0, 0.3409]], "relaxed_in": "r²SCAN", "starting_structure": "a calculated one from the Alexandria database"}, "ground_state": {"method": "r²SCAN", "program": "dft", "energy_above_hull_meV_per_atom": 14, "magnetic_order": "none"}, "notes_on_the_results": {"notes": ["The free electrons' plasma energy is 2.29 eV (2.7 across c and 1.2 along c). The plasmon is given for light polarised across c, where the crystal conducts best. That polarisation's ε₁ first rises through zero at 0.36 eV, but with an ε₂ of 33 that is too damped to count as a plasmon. The lowest zero that is sharp, or has little loss, is the plasmon at 19.33 eV.", "Up to 8 eV, the mean ε₂ of the transitions between bands has a local peak of 56 at 1.4 eV. For light polarised across c, the ε₂ of the transitions between bands is already over 1 at 0.3 eV, the lowest energy that is looked at, so no onset is given. A clear window, in which it stays under 1 just above the plasmon, is looked for only where the plasmon lies under 5 eV.", "At 633 nm, depending on the polarisation, it reflects 64% across c and 61% along c, a contrast of 3 points.", "The absorption of a small sphere of it in water has no strong, clear peak between 0.5 and 5 eV, but rises to 57 μm² per μm³ by 5 eV. The sphere's plasmon needs ε₁ near −3.5 and a small ε₂.", "From 5.63 eV to 6.04 eV, ε₁ is negative for one polarisation and positive for another, and that is the widest of several such stretches. But to count as hyperbolic it has to be larger in size than ε₂ in both, and no such range is 0.05 eV wide. Within that stretch it comes nearest at 5.82 eV, where ε is −0.93 + 7.6i across c and 1.0 + 8.3i along c."]}, "run_times": {"this_property": ["r²SCAN single point with independent-particle optics (12 atoms, 432 k-points, 189 bands, k·p interpolation between the k-points): 3.2 min on 4 vCPUs (AMD EPYC)."]}}